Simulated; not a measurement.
{"formula": "AgGaSeS", "space_group": "Cc", "property": "phonon spectrum", "method": {"name": "harmonic phonons by finite displacements in r²SCAN", "program": "The DFT code for the forces and phonopy 4.13 for the dynamical matrices, with our own scripts for the force constants, their interpolation and the sums", "known_error": "In our tests of r²SCAN on insulators without moments, the highest optical frequency at Γ, without any longitudinal shift, was typically 1.3% from the measured one (91 crystals) and the entropy at 298 K 1.2% (62), with nine in ten within about 6 and 4%, but one soft polar mode was 30% too low. Those tests had phonopy's usual interpolation, and not this one, which hasn't been tested against measurement. It's least sure for the softest sound waves, which it can make too stiff or too soft, and so for the displacements, above all in layers, chains or molecules."}, "notes": ["The force constants are from frozen waves at 6 distinct wavevectors, on a superlattice that is at least 11 Å across.", "The LO–TO splitting is from Born charges and ε∞ found by perturbation theory with r²SCAN.", "The optical frequencies at Γ are without the shift of the longitudinal modes.", "The sums over the modes are given whether or not the crystal survives to each temperature, and leave out anharmonicity and thermal expansion.", "An instability between the calculated wavevectors could be missed, as could a weak one to a uniform strain.", "The Debye temperature is that of a Debye spectrum with the same mean frequency, and can lie far from the usual one, which rests on the sound waves.", "Wavevectors q are in the reciprocal axes of the conventional cell. After ≡ comes the shortest equivalent one.", "The remaining notes are on the crystal's structure and ground state.", "r²SCAN puts Cu's and Ag's filled d levels too high, so such a compound's gap is typically 0.6 to 1.1 eV too narrow, and can close."], "structure": {"cell": {"a": 8.315, "b": 8.338, "c": 6.71, "beta": 127.41}, "sites": [["Ag", "4a", 0, 0.1449, 0], ["Ga", "4a", 0.0147, 0.3787, 0.5024], ["Se", "4a", 0.1504, 0.1361, 0.746], ["S", "4a", 0.1206, 0.3995, 0.2571]], "relaxed_in": "r²SCAN", "starting_structure": "a calculated one from the Materials Project"}, "values": {"has_imaginary_modes": false, "highest_frequency_cm-1": 373, "optical_frequencies_at_gamma_cm-1": [29, 33, 55, 60, 89, 89, 134, 137, 146, 154, 178, 211, 217, 227, 231, 242, 247, 301, 315, 344, 346], "highest_longitudinal_frequency_at_gamma_cm-1": 373, "frequencies_at_zone_boundary_cm-1": {"q = (1/2, 1/2, 1/2)": [28, 38, 45, 53, 60, 66, 73, 86, 111, 125, 133, 140, 149, 158, 210, 221, 227, 236, 245, 247, 311, 319, 347, 360], "q = (0, 0, 1/2)": [31, 31, 48, 48, 53, 53, 77, 77, 119, 119, 140, 140, 152, 152, 217, 217, 233, 233, 251, 251, 314, 314, 354, 354], "q = (1/2, 1/2, 0)": [33, 36, 44, 48, 59, 66, 81, 89, 104, 118, 129, 137, 147, 175, 213, 216, 228, 233, 246, 254, 306, 326, 343, 354], "q = (1, 0, 0) ≡ (0, 1, 0)": [34, 38, 40, 46, 47, 50, 76, 87, 115, 121, 141, 142, 151, 168, 212, 217, 226, 242, 245, 253, 297, 325, 340, 356], "q = (1, 0, 1/2)": [34, 34, 43, 43, 50, 50, 80, 80, 117, 117, 145, 145, 158, 158, 213, 213, 233, 233, 250, 250, 311, 311, 349, 349]}, "dispersion_cm-1": {"(ζ, 0, 0)": {"ζ = 0": [0, 0, 0, 29, 33, 55, 60, 89, 90, 134, 139, 146, 154, 178, 211, 227, 228, 231, 242, 263, 311, 315, 344, 346], "ζ = 1/4*": [21, 22, 32, 36, 48, 56, 67, 87, 87, 130, 137, 146, 151, 177, 212, 223, 229, 230, 246, 261, 311, 317, 344, 347], "ζ = 1/2*": [32, 33, 39, 46, 55, 57, 83, 85, 98, 120, 135, 146, 148, 175, 211, 218, 231, 232, 248, 256, 309, 321, 343, 351], "ζ = 3/4*": [33, 37, 45, 46, 50, 54, 77, 86, 114, 115, 138, 144, 149, 170, 208, 226, 227, 234, 245, 254, 302, 324, 341, 354], "ζ = 1": [34, 38, 40, 46, 47, 50, 76, 87, 115, 121, 141, 142, 151, 168, 212, 217, 226, 242, 245, 253, 297, 325, 340, 356]}, "(0, ζ, 0)": {"ζ = 0": [0, 0, 0, 29, 33, 55, 60, 89, 90, 136, 137, 146, 155, 178, 211, 217, 227, 236, 247, 250, 301, 327, 344, 359], "ζ = 1/4*": [17, 21, 31, 36, 40, 58, 62, 87, 89, 133, 136, 144, 155, 177, 210, 219, 228, 236, 246, 250, 301, 327, 344, 359], "ζ = 1/2*": [29, 32, 36, 42, 59, 64, 75, 84, 88, 125, 134, 143, 154, 175, 209, 221, 228, 237, 245, 250, 300, 326, 343, 358], "ζ = 3/4*": [34, 35, 39, 44, 53, 58, 76, 87, 105, 121, 137, 142, 152, 171, 211, 219, 227, 240, 245, 252, 299, 325, 341, 356], "ζ = 1": [34, 38, 40, 46, 47, 50, 76, 87, 115, 121, 141, 142, 151, 168, 212, 217, 226, 242, 245, 253, 297, 325, 340, 356]}, "(0, 0, ζ)": {"ζ = 0": [0, 0, 0, 29, 33, 55, 60, 89, 89, 134, 138, 152, 154, 178, 211, 227, 229, 231, 242, 254, 301, 315, 346, 364], "ζ = 1/8*": [15, 15, 27, 31, 36, 55, 61, 87, 88, 134, 138, 151, 153, 175, 211, 228, 229, 229, 244, 254, 303, 315, 347, 363], "ζ = 1/4*": [24, 26, 37, 38, 48, 53, 70, 83, 86, 134, 139, 151, 152, 166, 213, 225, 231, 231, 247, 253, 306, 316, 348, 361], "ζ = 3/8*": [29, 30, 45, 47, 51, 52, 78, 79, 98, 131, 139, 146, 151, 156, 214, 220, 232, 232, 250, 252, 311, 316, 350, 357], "ζ = 1/2": [31, 31, 48, 48, 53, 53, 77, 77, 119, 119, 140, 140, 152, 152, 217, 217, 233, 233, 251, 251, 314, 314, 354, 354]}}, "density_of_states": {"bin_width_cm-1": 20, "percent_of_modes": [0, 10, 13, 6, 6, 4, 7, 9, 3, 0, 6, 11, 8, 0, 0, 6, 2, 8, 1]}, "mean_frequency_cm-1": 165, "mean_frequency_by_element_cm-1": {"Ag": 70, "Ga": 176, "Se": 154, "S": 261}, "debye_temperature_of_the_mean_frequency_K": 317, "widest_gap_cm-1": 32, "branch_groups": [{"branches": 14, "range_cm-1": [0, 178], "kinetic_energy_percent": {"Ag": 41, "Se": 28, "Ga": 24}}, {"branches": 6, "range_cm-1": [205, 265], "kinetic_energy_percent": {"Se": 34, "S": 34, "Ga": 29}}, {"branches": 2, "range_cm-1": [297, 327], "kinetic_energy_percent": {"S": 71, "Ga": 27}}, {"branches": 2, "range_cm-1": [340, 373], "kinetic_energy_percent": {"S": 82, "Ga": 18}}], "zero_point_energy_meV_per_atom": 30.8, "vibrational_free_energy_meV_per_atom": {"50 K": 29, "100 K": 24, "200 K": 0, "298 K": -34, "600 K": -181, "1000 K": -434}, "vibrational_entropy_J_per_K_mol_atoms": {"50 K": 6.9, "100 K": 15.5, "200 K": 28.6, "298 K": 37.6, "600 K": 54.4, "1000 K": 67.0}, "isochoric_heat_capacity_J_per_K_mol_atoms": {"50 K": 9.2, "100 K": 15.9, "200 K": 21.6, "298 K": 23.3, "600 K": 24.5, "1000 K": 24.8}, "isochoric_specific_heat_at_298_K_J_per_g_K": 0.322, "mean_on_site_force_constant_N_per_m": {"Ag": 46, "Ga": 162, "Se": 134, "S": 143}, "rms_displacement_along_one_axis_at_298_K_Å": {"Ag": 0.173, "Ga": 0.108, "Se": 0.117, "S": 0.115}, "rms_displacement_along_one_axis_at_0_K_Å": {"Ag": 0.055, "Ga": 0.045, "Se": 0.045, "S": 0.053}, "rms_displacement_by_axis_at_298_K_Å": {"Ag": {"a": 0.169, "b": 0.169, "c": 0.173}, "Ga": {"a": 0.109, "b": 0.109, "c": 0.106}, "Se": {"a": 0.111, "b": 0.111, "c": 0.134}, "S": {"a": 0.113, "b": 0.113, "c": 0.104}}}, "ground_state": {"method": "r²SCAN", "program": "dft", "energy_above_hull_meV_per_atom": 3, "magnetic_order": "none"}, "notes_on_the_results": {"notes": ["For the interpolation, each force constant, apart from the dipoles' part, which is summed by Ewald's method, is shared among its pair's periodic images, with weights that fall as the seventh power of their distance, and the shares are then adjusted to meet Born and Huang's conditions of rotational invariance and zero stress. That leaves the modes at the superlattice's own wavevectors as they were calculated.", "The zone's boundary is listed only where a wave doubles the cell. The softest mode there has 60% of its kinetic energy on Ag, 25% on Se and 11% on Ga. Ag moves furthest.", "The dispersion's lines are in the reciprocal axes of the conventional cell, and run from Γ up to the wave that doubles the primitive cell. A point with * is interpolated, which is least sure for the lowest branches, and can make a real mode imaginary, or an imaginary one real. At ζ = 0 the longitudinal modes have their shift for that direction."]}, "run_times": {"this_property": ["r²SCAN single point, 25 runs (8 atoms, 128 k-points): 21 to 39 s each on 4 vCPUs (AMD EPYC), summing to 14 min.", "r²SCAN single point, 86 runs (16 atoms, 64 k-points): 15 to 27 s each on 16 vCPUs (AMD EPYC), summing to 29 min.", "r²SCAN DFPT permittivity and Born charges with their ground state (8 atoms, 120 k-points, 420-point k-mesh for the density and further k-points of its own for the field's response): 4.8 min on 4 vCPUs (AMD EPYC).", "phonopy, phonon spectrum and thermal properties from given force constants (8 atoms): 2 s on 4 vCPUs (Intel Xeon).", "phonopy, phonon spectrum and thermal properties from given force constants (8 atoms): 9 s on 1 vCPU (Intel Xeon).", "phonopy, phonon density of states from given force constants (8 atoms): 3 s on 1 vCPU (Intel Xeon).", "phonopy, phonon dispersion from given force constants (8 atoms): 1 s on 1 vCPU (Intel Xeon).", "Together these used 8.9 vCPU-hours."]}}